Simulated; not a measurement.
{"formula": "Sr2SnSe3", "space_group": "Immm", "property": "electric field gradients and quadrupole couplings", "method": {"name": "r²SCAN+rVV10", "program": "dft", "known_error": "In our tests on 74 crystals, 83 quadrupole couplings of various elements lay typically 10% from the measured ones, and within 25% four times in five, though small ones can be far off."}, "notes": ["The gradients are for atoms at rest. Vzz is the tensor's principal value of largest size. A coupling is the size of eQVzz/h, for the isotope's tabulated quadrupole moment Q (Stone, IAEA, INDC(NDS)-0833, 2021). A site's number counts its element's sites in the structure's order.", "Spin–orbit coupling is left out, which can move the gradients at and beside Sn. In our tests it moved some heavy elements' by next to nothing, and Bi's in Bi₂Se₃ by over half.", "The remaining notes are on the crystal's structure and ground state.", "The gap in r²SCAN+rVV10 is typically 20 to 30% too narrow, by our tests."], "values": {"sites": {"Sr": {"Vzz_1e21_V_per_m2": -0.83, "asymmetry": 0.29, "Vzz_axis": "along b (towards a neighbouring Se)", "isotope": "87Sr", "quadrupole_coupling_size_MHz": 6.11, "highest_NQR_line_MHz": 1.01}, "Sn": {"Vzz_1e21_V_per_m2": -2.1, "asymmetry": 0.26}, "Se1": {"Vzz_1e21_V_per_m2": 18.3, "asymmetry": 0.03}, "Se2": {"Vzz_1e21_V_per_m2": -8.71, "asymmetry": 0.04}}}, "structure": {"cell": {"a": 4.367, "b": 6.161, "c": 13.13}, "sites": [["Sr", "4i", 0, 0, 0.3341], ["Sn", "2a", 0, 0, 0], ["Se", "2d", 0.5, 0, 0.5], ["Se", "4j", 0.5, 0, 0.1638]], "relaxed_in": "r²SCAN+rVV10", "starting_structure": "a calculated one from the Alexandria database"}, "ground_state": {"method": "r²SCAN+rVV10", "program": "dft", "energy_above_hull_meV_per_atom": 38, "magnetic_order": "none"}, "run_times": {"this_property": ["r²SCAN+rVV10 single point with electric field gradients (6 atoms, 240 k-points): 16 s on 4 vCPUs (AMD EPYC)."]}}